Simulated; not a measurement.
{"formula": "Na2Yb(CO3)2F", "space_group": "C2/c", "property": "band gap and magnetic moments under pressure", "method": {"name": "r²SCAN, from cells of slightly less and more volume with the shape and atoms relaxed, at 0 K", "program": "dft", "known_error": "In our tests of r²SCAN on nine mostly stiff crystals without moments, the gap's dE/d ln V was on average 1.0 eV from the measured one and its dE/dP 7 meV per GPa, though a soft crystal's error per GPa can be many times that, and those tests say nothing of a magnet's slopes."}, "notes": ["The slopes leave out spin–orbit coupling, which can change them.", "The remaining notes are on the crystal's structure and ground state.", "r²SCAN binds trivalent Yb too weakly, by about 0.6 eV for each Yb atom beyond its usual error, and divalent YbCl₂ by 0.4, in our tests against measurement. It also puts Yb's filled 4f levels too high, which narrows the gap of a compound of divalent Yb or closes it.", "Beside the open 4f shell of trivalent Ce, Eu or Yb, the gap in r²SCAN usually opens at the 4f levels, and was 4 to 8 times too narrow in our tests on five oxides.", "r²SCAN can choose the wrong magnetic order, or give one to a crystal that really has none."], "caution": "Some of these results are doubtful; see the notes after them.", "values": {"gap_slope_with_pressure_meV_per_GPa": 8.7, "gap_slope_with_log_volume_eV": -0.36, "least_direct_gap_slope_with_log_volume_eV": -0.34, "log_moment_slope_with_log_volume": 0.01, "hydrostatic_bulk_modulus_GPa": 41.8}, "structure": {"cell": {"a": 17.313, "b": 6.052, "c": 11.199, "beta": 92.73}, "sites": [["Na", "8f", 0.1113, 0.0936, 0.3779], ["Na", "8f", 0.2543, 0.0951, 0.1367], ["Yb", "8f", 0.06, 0.3402, 0.6268], ["C", "8f", 0.0601, 0.2074, 0.1145], ["C", "8f", 0.2086, 0.4155, 0.5825], ["O", "8f", 0.0031, 0.3206, 0.0654], ["O", "8f", 0.0746, 0.0126, 0.0807], ["O", "8f", 0.1006, 0.3053, 0.1974], ["O", "8f", 0.154, 0.4176, 0.4978], ["O", "8f", 0.1949, 0.2989, 0.6761], ["O", "8f", 0.2307, 0.0279, 0.9273], ["F", "8f", 0.059, 0.2498, 0.8189]], "relaxed_in": "r²SCAN", "starting_structure": "a calculated one from the Materials Project"}, "ground_state": {"method": "r²SCAN", "program": "dft", "energy_above_hull_meV_per_atom": 14, "band_gap_eV": 0.68, "band_gap_with_spin_orbit_eV": 0.65, "magnetic_order": "ferromagnetic", "kind_of_order_is_decided_in_this_method": false}, "notes_on_the_results": {"notes": ["With 2% less and more volume (steps of 0.02 in ln V), and the shape and atoms relaxed, in the same magnetic order, the pressure changes by +0.90 and −0.77 GPa, which is a bulk modulus of 41.8 GPa. Each 1% of volume changes a by 0.42%, b by 0.13% and c by 0.45%, and the angles too.", "The r²SCAN gap changes by +9 meV when squeezed and by −5 meV when stretched, so dE/d ln V is −0.36 eV and dE/dP is 8.7 meV per GPa. The two sides differ, so that slope is rough.", "The least direct gap changes by +9 meV when squeezed and by −5 meV when stretched, so its dE/d ln V is −0.34 eV and its dE/dP is 8.1 meV per GPa. The two sides differ, so that slope is rough.", "The integral of the spin density's size, which is 0.09 μB per atom, changes by −0.01% when squeezed and by +0.01% when stretched, so d ln m/d ln V is 0.01. The net moment doesn't change.", "Its elastic constants didn't settle whether the structure is mechanically stable, and these results are for it with its symmetry kept.", "A slope of under 1 eV in the volume is within the method's error, so even its sign is unsure.", "The remaining notes are on the crystal's structure and ground state.", "The magnetic order is undecided, since the lowest states are too close to rank with confidence."]}, "run_times": {"this_property": ["r²SCAN relaxation in a fixed cell, 7 runs (48 atoms, 72 k-points, spin-polarised): from 7.4 min (3 steps) to 27 min (13 steps) on 16 vCPUs, summing to 2.0 h.", "r²SCAN single point with band energies, 3 runs (48 atoms, 72 k-points, spin-polarised): from 64 s (bands at 29 k-points) to 74 s (bands at 28 k-points) on 16 vCPUs (AMD EPYC), summing to 3.4 min.", "Together these used 32 vCPU-hours."]}}